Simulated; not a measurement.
{"material": "amorphous P₀.₈Mg₀.₂O₂.₂ on monolayer MoS₂", "family": "amorphous insulators on monolayer channels", "design": {"channel": "MoS2", "host": "P", "guest": "Mg", "share": 0.2, "nitrogen": 0}, "what": "one cell of amorphous P₀.₈Mg₀.₂O₂.₂", "formula": "Mg7O77P28", "method": "Quenched from the melt with the learned potential PET-MAD, which also gave the vibrations, and relaxed with its cell in r²SCAN (our DFT code). The gap with vibrations is from one snapshot, so its difference from the gap at rest is noisy. A gap is at Γ. It passes over one filled level for every 20 anions, and up to as many empty ones that are spread over fewer than ten atoms. The optical permittivity is from r²SCAN in VASP.", "check_against_measurements": {"summary": "This method failed its check, against 20 barriers for holes by photoemission on MoS₂ and WS₂ of one or more layers. A change of insulator was 1.31 eV off (root mean square), where 0.5 was allowed and predicting no change gives 1.28. The values were 1.0 eV off, and the worst, one each of TiO₂ and ZnO, 2.5 eV. Three changes of channel on silica were 0.95 eV off, against 0.57. Six conduction edges by internal photoemission were from 0.4 eV too low to 1.4 eV too high. These figures are from before hydrogen was tethered to the anions in the melt. The channel's gap, which the barrier for electrons subtracts, is unchecked, as are the density, the permittivity and the bonds.", "properties": {}}, "caveats": ["By our own rule, a cell is partly crystallised if its cations' strongest Bragg peak is over half a perfect crystal's. Glassy ones have 0.15 to 0.4 of it, and some lie between.", "The hybrid's gaps of these glasses can miss those of real films by about 2 eV either way. Silica's is 9.9 eV against a measured 8.9 (Afanas'ev and Stesmans, 2000)."], "quench_ps": 14.4, "partly_crystallised": false, "density_g_cm3": 2.139, "optical_permittivity_zz": 2.094, "gap_ev": {"r2scan": 5.237, "hse06": 6.384, "dielectric_dependent_pbe0": 9.605, "dielectric_dependent_pbe0_with_vibrations": 8.816}, "cations": {"Mg": {"anions_around": 4.571, "median_bond_angstrom": 1.998}, "P": {"anions_around": 4.0, "median_bond_angstrom": 1.559}}, "largest_force_left_ev_angstrom": 0.205, "structure_from_learned_potential": {"lattice_angstrom": [[12.327, 0.0, 0.0], [0.0, 12.327, 0.0], [0.0, 0.0, 12.327]], "sites_fractional": [["O", 0.7048, 0.3794, 0.1679], ["O", 0.5204, 0.9249, 0.6394], ["O", 0.1944, 0.7124, 0.1443], ["P", 0.5968, 0.8222, 0.3362], ["P", 0.0848, 0.7035, 0.0798], ["O", 0.6824, 0.4455, 0.9741], ["O", 0.2018, 0.9177, 0.959], ["P", 0.1709, 0.206, 0.078], ["P", 0.689, 0.3548, 0.0512], ["O", 0.2958, 0.3299, 0.355], ["Mg", 0.4245, 0.1947, 0.5962], ["O", 0.7442, 0.7416, 0.6692], ["O", 0.6821, 0.5537, 0.5508], ["P", 0.867, 0.0692, 0.2491], ["P", 0.5558, 0.3203, 0.4935], ["P", 0.4586, 0.6342, 0.2733], ["O", 0.0638, 0.828, 0.508], ["O", 0.1432, 0.7859, 0.6987], ["P", 0.2114, 0.321, 0.2704], ["O", 0.8645, 0.0831, 0.9627], ["O", 0.1382, 0.5119, 0.7114], ["O", 0.2489, 0.2367, 0.1798], ["P", 0.6641, 0.4642, 0.6506], ["P", 0.2435, 0.9793, 0.0519], ["O", 0.0616, 0.1792, 0.1153], ["O", 0.0587, 0.8911, 0.32], ["O", 0.188, 0.297, 0.9949], ["Mg", 0.6415, 0.471, 0.2779], ["O", 0.5643, 0.9965, 0.8177], ["O", 0.5792, 0.3793, 0.3892], ["O", 0.8325, 0.6813, 0.4995], ["O", 0.9454, 0.7512, 0.6495], ["O", 0.0012, 0.508, 0.3557], ["O", 0.5649, 0.8999, 0.2486], ["O", 0.8669, 0.4836, 0.5128], ["P", 0.4845, 0.8461, 0.5424], ["P", 0.5066, 0.8955, 0.7654], ["O", 0.1941, 0.9658, 0.4468], ["O", 0.1564, 0.9701, 0.1595], ["O", 0.322, 0.0962, 0.5306], ["O", 0.7646, 0.4595, 0.7177], ["P", 0.3118, 0.6634, 0.0927], ["O", 0.3383, 0.7372, 0.0011], ["O", 0.3934, 0.5638, 0.3468], ["O", 0.7803, 0.271, 0.0114], ["O", 0.789, 0.0086, 0.3109], ["O", 0.4892, 0.1304, 0.9434], ["P", 0.7171, 0.7772, 0.7987], ["O", 0.0128, 0.6193, 0.1267], ["O", 0.3865, 0.7025, 0.1927], ["O", 0.4441, 0.355, 0.5403], ["O", 0.5568, 0.1988, 0.4985], ["O", 0.349, 0.9556, 0.103], ["O", 0.0995, 0.7189, 0.9621], ["O", 0.57, 0.5023, 0.7158], ["Mg", 0.2437, 0.7723, 0.877], ["P", 0.3211, 0.0024, 0.4554], ["O", 0.6417, 0.1893, 0.8188], ["Mg", 0.0223, 0.4685, 0.167], ["O", 0.2358, 0.1063, 0.0294], ["O", 0.395, 0.8711, 0.7983], ["P", 0.2418, 0.5087, 0.8086], ["O", 0.8252, 0.1462, 0.1582], ["O", 0.6476, 0.3586, 0.581], ["O", 0.3627, 0.0166, 0.3437], ["O", 0.0856, 0.6377, 0.5609], ["O", 0.943, 0.3361, 0.2273], ["O", 0.0214, 0.8182, 0.129], ["O", 0.4499, 0.1474, 0.7419], ["O", 0.7809, 0.8718, 0.8284], ["P", 0.7781, 0.5705, 0.4728], ["P", 0.9714, 0.4447, 0.4513], ["P", 0.5558, 0.1602, 0.0456], ["P", 0.1433, 0.5249, 0.5904], ["O", 0.4774, 0.7328, 0.5722], ["O", 0.6704, 0.1025, 0.0378], ["Mg", 0.4499, 0.9956, 0.2154], ["P", 0.0674, 0.7536, 0.6144], ["O", 0.5627, 0.8851, 0.451], ["P", 0.0514, 0.916, 0.1956], ["O", 0.3682, 0.8967, 0.5113], ["P", 0.0904, 0.373, 0.9326], ["O", 0.7054, 0.7767, 0.3437], ["O", 0.7195, 0.6718, 0.8573], ["O", 0.162, 0.4185, 0.2221], ["Mg", 0.3592, 0.4494, 0.4426], ["O", 0.245, 0.5125, 0.531], ["O", 0.0173, 0.4085, 0.0224], ["P", 0.5414, 0.1263, 0.8182], ["O", 0.5491, 0.5783, 0.2141], ["O", 0.7542, 0.551, 0.3581], ["O", 0.3172, 0.4238, 0.7758], ["O", 0.2689, 0.6256, 0.8168], ["O", 0.5785, 0.2849, 0.0388], ["O", 0.8305, 0.8858, 0.5397], ["O", 0.956, 0.9964, 0.1874], ["P", 0.1456, 0.8534, 0.4116], ["O", 0.5873, 0.8003, 0.7866], ["O", 0.2178, 0.767, 0.3793], ["O", 0.056, 0.4396, 0.5458], ["P", 0.986, 0.2675, 0.314], ["P", 0.793, 0.1455, 0.0309], ["Mg", 0.6755, 0.525, 0.8437], ["O", 0.305, 0.5454, 0.0841], ["O", 0.0522, 0.3145, 0.8375], ["O", 0.9503, 0.319, 0.4294], ["O", 0.9387, 0.1497, 0.3228], ["O", 0.1104, 0.2518, 0.3291], ["O", 0.1634, 0.4776, 0.9061], ["O", 0.5, 0.1297, 0.1464], ["O", 0.5037, 0.7305, 0.3453], ["P", 0.8318, 0.7792, 0.5875]]}, "structure_after_r2scan": {"lattice_angstrom": [[12.389, 0.214, 0.473], [0.214, 11.658, -0.453], [0.473, -0.453, 12.24]], "sites_fractional": [["O", 0.7103, 0.3734, 0.201], ["O", 0.4965, 0.9288, 0.6435], ["O", 0.223, 0.6465, 0.1118], ["P", 0.5914, 0.8343, 0.3293], ["P", 0.1187, 0.6641, 0.0507], ["O", 0.7072, 0.4668, 0.0164], ["O", 0.2481, 0.8736, 0.9883], ["P", 0.2106, 0.2076, 0.0577], ["P", 0.7004, 0.3661, 0.0819], ["O", 0.2848, 0.3634, 0.3422], ["Mg", 0.3399, 0.2338, 0.6605], ["O", 0.7836, 0.7472, 0.7293], ["O", 0.6616, 0.5641, 0.6137], ["P", 0.8739, 0.0598, 0.2449], ["P", 0.5418, 0.323, 0.5008], ["P", 0.4542, 0.6324, 0.2686], ["O", 0.0783, 0.783, 0.4693], ["O", 0.118, 0.8333, 0.6701], ["P", 0.2122, 0.3412, 0.2543], ["O", 0.8739, 0.0717, 0.9599], ["O", 0.1391, 0.5089, 0.7081], ["O", 0.2686, 0.2406, 0.1666], ["P", 0.6345, 0.454, 0.6919], ["P", 0.2686, 0.9641, 0.0718], ["O", 0.0923, 0.2169, 0.0781], ["O", 0.0526, 0.8983, 0.3153], ["O", 0.2583, 0.2823, 0.9669], ["Mg", 0.6175, 0.4362, 0.3303], ["O", 0.5389, 0.0073, 0.8229], ["O", 0.6225, 0.2855, 0.4058], ["O", 0.7983, 0.6909, 0.5301], ["O", 0.925, 0.8291, 0.6061], ["O", 0.9828, 0.5359, 0.3869], ["O", 0.5776, 0.9281, 0.2539], ["O", 0.843, 0.483, 0.5416], ["P", 0.4657, 0.8502, 0.5389], ["P", 0.4969, 0.8967, 0.7659], ["O", 0.1744, 0.9674, 0.4587], ["O", 0.1599, 0.978, 0.1611], ["O", 0.2742, 0.1073, 0.572], ["O", 0.7331, 0.4378, 0.7524], ["P", 0.3492, 0.6, 0.0683], ["O", 0.3759, 0.6528, 0.963], ["O", 0.363, 0.5956, 0.342], ["O", 0.7904, 0.2705, 0.0261], ["O", 0.8143, 0.0045, 0.3297], ["O", 0.484, 0.151, 0.9693], ["P", 0.6974, 0.788, 0.8372], ["O", 0.0343, 0.5826, 0.0804], ["O", 0.4118, 0.6725, 0.1574], ["O", 0.4916, 0.4381, 0.4696], ["O", 0.4628, 0.2407, 0.5443], ["O", 0.3631, 0.9632, 0.1369], ["O", 0.1408, 0.6903, 0.9352], ["O", 0.5401, 0.4953, 0.7696], ["Mg", 0.2911, 0.7444, 0.8714], ["P", 0.295, 0.0168, 0.4817], ["O", 0.6198, 0.2055, 0.8186], ["Mg", 0.0424, 0.415, 0.0897], ["O", 0.2584, 0.0849, 0.0186], ["O", 0.3911, 0.8586, 0.8082], ["P", 0.2705, 0.5016, 0.7359], ["O", 0.8114, 0.1253, 0.1622], ["O", 0.6176, 0.3557, 0.6038], ["O", 0.3486, 0.0435, 0.3747], ["O", 0.0268, 0.6462, 0.6092], ["O", 0.9486, 0.3486, 0.2109], ["O", 0.0647, 0.7897, 0.1235], ["O", 0.4183, 0.1736, 0.7811], ["O", 0.7276, 0.8948, 0.8927], ["P", 0.7458, 0.5709, 0.5166], ["P", 0.9496, 0.455, 0.4658], ["P", 0.5594, 0.1773, 0.0618], ["P", 0.1092, 0.5383, 0.5935], ["O", 0.4663, 0.7279, 0.5533], ["O", 0.6701, 0.1051, 0.0322], ["Mg", 0.453, 0.0265, 0.2479], ["P", 0.0444, 0.7807, 0.5974], ["O", 0.5428, 0.8986, 0.4497], ["P", 0.0623, 0.9038, 0.1879], ["O", 0.3476, 0.9022, 0.5221], ["P", 0.1883, 0.3375, 0.8733], ["O", 0.6933, 0.7716, 0.3369], ["O", 0.6834, 0.6801, 0.8925], ["O", 0.1602, 0.4286, 0.1924], ["Mg", 0.3425, 0.4851, 0.4485], ["O", 0.2003, 0.5544, 0.5137], ["O", 0.082, 0.3774, 0.9298], ["P", 0.5189, 0.1463, 0.8337], ["O", 0.5471, 0.5472, 0.2445], ["O", 0.714, 0.5402, 0.4066], ["O", 0.323, 0.4154, 0.6498], ["O", 0.3035, 0.6215, 0.7463], ["O", 0.5893, 0.3057, 0.0542], ["O", 0.7304, 0.8979, 0.5962], ["O", 0.959, 0.975, 0.1659], ["P", 0.1491, 0.8552, 0.3888], ["O", 0.5884, 0.8033, 0.7706], ["O", 0.2355, 0.7959, 0.3189], ["O", 0.0332, 0.4376, 0.5575], ["P", 0.9873, 0.2803, 0.2967], ["P", 0.7944, 0.1363, 0.0332], ["Mg", 0.651, 0.5228, 0.8879], ["O", 0.3618, 0.476, 0.0778], ["O", 0.2002, 0.2601, 0.7717], ["O", 0.9364, 0.3263, 0.4168], ["O", 0.9556, 0.1518, 0.2922], ["O", 0.111, 0.2701, 0.3116], ["O", 0.257, 0.4499, 0.8521], ["O", 0.5089, 0.155, 0.17], ["O", 0.4894, 0.7535, 0.3159], ["P", 0.7989, 0.801, 0.6169]]}, "run_times": ["r²SCAN and HSE06 on the channel in our DFT code, 2 runs (3 to 12 atoms): 8 to 30 s each on 16 vCPUs (AMD EPYC, Intel Xeon).", "melt, quench and vibrations of the glass with PET-MAD, 6 runs (112 atoms): 2,535 to 2,893 s each on 4 vCPUs (AMD EPYC).", "r²SCAN relaxation of the glass in our DFT code, with no result: 626 s on 16 vCPUs (AMD EPYC).", "r²SCAN relaxation of the glass in our DFT code, 5 runs (112 atoms): 201 to 725 s each on 16 vCPUs (AMD EPYC).", "levels of the glass in our DFT code, once with HSE06 and twice with dielectric-dependent PBE0, 5 runs (112 atoms): 288 to 422 s each on 16 vCPUs (AMD EPYC).", "melt and quench of the film with PET-MAD, 16 runs (140 atoms): 1,125 to 2,765 s each on 4 vCPUs (AMD EPYC, Intel Xeon).", "relaxation of the sheet on the film with PET-MAD and D3, 16 runs (176 atoms): 482 to 892 s each on 4 vCPUs (AMD EPYC).", "r²SCAN+rVV10 relaxation of the stack in our DFT code, 16 runs (176 atoms): 70 to 193 s each on 16 vCPUs (AMD EPYC, Intel Xeon)."]}